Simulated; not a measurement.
{"formula": "SrPdP2O7", "space_group": "Imma", "property": "Bader charges", "method": {"name": "r²SCAN, with Bader's analysis of the density", "program": "our DFT code", "known_error": "In our tests on over 100 crystals, our DFT code's and VASP's mean charges of an element differed by 0.01 e in the median, and by about 0.3 e at most, in perchlorates, where our DFT code's match a calculation with all the electrons."}, "notes": ["Sites are numbered by element in the order of the structure's list, and are given only where an element's atoms differ by 0.05 e or more.", "A Bader charge is not an oxidation state: in a salt it's usually smaller, and in an alloy it also counts how the atoms share the space.", "Our own script averages the atoms' charges, and gives any maximum of the density on a bond between two like atoms of a non-metal or metalloid to those atoms."], "caution": "The crystal's structure or ground state is in some doubt; see the notes after the results.", "values": {"mean_charges_e": {"Sr": 1.74, "Pd": 0.95, "P": 3.86, "O": -1.49}, "charges_of_unlike_sites_e": {"O1": -1.6, "O2": -1.55, "O3": -1.43}, "mean_basin_volumes_Å3": {"Sr": 17.7, "Pd": 15.9, "P": 2.8, "O": 15.7}}, "structure": {"cell": {"a": 5.973, "b": 13.434, "c": 7.449}, "sites": [["Sr", "4a", 0, 0, 0], ["Pd", "4c", 0.25, 0.25, 0.25], ["P", "8h", 0, 0.1437, 0.553], ["O", "4e", 0, 0.25, 0.6533], ["O", "8h", 0, 0.0629, 0.6891], ["O", "16j", 0.2147, 0.1416, 0.4372]], "relaxed_in": "r²SCAN", "starting_structure": "a calculated one from the Alexandria database"}, "ground_state": {"method": "r²SCAN", "program": "our DFT code", "energy_above_hull_meV_per_atom": 0, "magnetic_order": "none"}, "notes_on_the_results": {"notes": ["The remaining notes are on the crystal's structure and ground state.", "In our tests on compounds of Rh, Ir, Pd, Pt or Au with oxygen or a halogen, so narrow a gap in r²SCAN was typically 45 to 65% narrower than HSE06's, which may itself be too wide."]}, "run_times": {"this_property": ["Our DFT code, r²SCAN single point with Bader charges (22 atoms, 135 k-points): 42 s on 4 vCPUs (AMD EPYC)."]}}